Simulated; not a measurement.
{"material": "amorphous Ge₂₈In₁₀Te₃₄S₂₈", "family": "selector and phase-change alloys", "design": {"base": "Te", "second": "S", "second_percent": 28, "third": "Ge", "third_percent": 28, "fourth": "In", "fourth_percent": 10}, "nominal_atomic_percent": {"Ge": 28.0, "In": 10.0, "S": 28.0, "Te": 34.0}, "method": "One cell of this glass, which learned potentials quenched from the melt and DFT then relaxed. One cell's values scatter about the glass's. The melts were cooled under a load, which was chosen to bring six trial glasses near their measured densities. So fast a quench leaves more disorder than a real glass has, and the composition may really crystallise or unmix. VASP then calculated the cells in r²SCAN+rVV10 at one k-point, without spin. A cell counts as relaxed if no force is over 0.15 eV/Å. A learned potential proposes how the ions follow a strain or a field, and directions in which it slides are pinned. That can leave one cell's modulus a fifth too high. The moduli are Voigt's averages, an upper bound. Neighbours are counted within 0.4 Å of the sum of their covalent radii but not across four-membered rings, and their means are over the atoms. The mean bond length averages each kind of bond's median. The formation energy is from the elements' crystals and molecules, whose runs had their own cutoff and k-meshes, with no correction. The electrons' responses are plain r²SCAN's. The spectrum is of independent electrons on a finer mesh, with the empty bands raised by HSE06's shift. Tauc's line is fitted where α is 100,000 to 400,000 per cm. The index is at 1550 nm, from that spectrum alone. The index leaves out the defects' absorption, below the Tauc gap or under 0.25 eV in r²SCAN. A nearly gapless cell's index can be a fifth from the others'.", "check_against_measurements": {"summary": "Against measurements on chalcogenide films and glasses, this method's mean error, and its root-mean-square error in a change, were: density 3% low and 4% (32 cases, and 1 with no value); Young's modulus 14% low and 20% (32 cases); index 7% high and 11% (18 cases); dielectric constant κ 4% high and 24% (8 cases, and 2 with no value); Tauc gap 22% low and 29% (27 cases). Over amorphous materials of all sorts, they were 1% high and 2% for 50 bond lengths, and 1% high and 13% for 53 coordination numbers. Between like materials the Tauc gap did no better than predicting no change. There were too few cases to judge dielectric constant κ. No formation energy or thermal conductivity was compared.", "properties": {"density": {"bar": "met", "least_change_taken_as_resolved": "10%"}, "Young's modulus": {"bar": "missed, with an error in a change of 20%, against a bar of 13% and 44% for predicting no change", "least_change_taken_as_resolved": "22%"}, "refractive index": {"bar": "missed, with an error in a change of 11%, against a bar of 3.5% and 22% for predicting no change", "least_change_taken_as_resolved": "13%"}, "mean bond length": {"bar": "missed, with an error in a change of 2.7% among films, against a bar of 2% and 22% for predicting no change", "least_change_taken_as_resolved": "4%"}, "mean coordination number": {"bar": "missed, with an error in a change of 13% (15% among films), against a bar of 10% and 69% for predicting no change", "least_change_taken_as_resolved": "17%"}}, "failed": {"Tauc gap, between like materials": "an error in a change of 29%, against a bar of 9% and 24% for predicting no change"}}, "atoms_in_the_cell": {"Ge": 28, "In": 10, "S": 28, "Te": 34}, "density_g_per_cm3": 4.755, "youngs_modulus_gpa": 27.138, "mean_coordination": 2.98, "mean_bond_length_angstrom": 2.568, "formation_energy_ev_per_atom": -0.181, "bulk_modulus_gpa": 19.16, "shear_modulus_gpa": 10.735, "failures": [], "structure_from_the_learned_potential": {"cubic_cell_side_angstrom": 14.24, "positions_angstrom": {"Ge": [[0.449, 2.589, 7.786], [2.412, 9.43, 10.252], [10.494, 7.685, 5.635], [4.009, 12.089, 7.366], [11.277, 7.132, 9.107], [3.185, 10.399, 14.056], [0.513, 12.624, 8.269], [5.872, 5.032, 12.816], [12.648, 3.455, 10.492], [10.055, 1.543, 13.089], [8.963, 7.028, 11.632], [8.174, 7.938, 1.248], [9.916, 8.713, 13.318], [7.522, 5.898, 4.553], [11.823, 10.46, 7.121], [4.715, 2.979, 5.299], [1.699, 5.231, 5.44], [7.076, 13.726, 5.618], [8.27, 13.737, 11.295], [1.348, 6.176, 0.41], [7.06, 11.42, 0.989], [2.631, 13.413, 1.596], [1.78, 13.296, 12.436], [13.057, 7.234, 12.392], [0.798, 3.63, 3.747], [11.162, 13.942, 9.11], [14.234, 6.754, 2.42], [5.869, 13.464, 3.427]], "In": [[12.707, 3.767, 0.179], [4.747, 7.377, 12.889], [4.308, 5.056, 2.499], [14.141, 10.912, 1.081], [2.669, 2.526, 13.191], [9.692, 0.338, 3.128], [6.933, 10.196, 11.897], [1.978, 0.103, 5.174], [12.401, 10.469, 10.513], [7.482, 9.977, 4.496]], "S": [[3.405, 6.898, 0.952], [9.187, 12.949, 9.388], [12.205, 2.082, 12.447], [6.363, 12.597, 11.364], [1.664, 11.743, 2.645], [11.729, 5.93, 13.547], [2.254, 12.006, 5.945], [0.912, 7.726, 13.052], [3.932, 5.242, 5.161], [11.748, 6.434, 7.052], [0.763, 4.31, 13.419], [4.099, 9.691, 11.984], [9.905, 5.685, 10.023], [3.784, 0.338, 3.238], [2.315, 1.56, 7.134], [2.35, 3.514, 2.209], [5.553, 11.304, 2.936], [9.777, 13.556, 12.99], [0.105, 1.949, 9.879], [13.2, 4.739, 2.796], [1.081, 11.106, 13.051], [13.295, 7.003, 10.173], [11.721, 9.495, 5.114], [8.567, 8.442, 6.388], [6.404, 9.014, 14.196], [8.12, 11.843, 6.046], [9.304, 10.656, 12.373], [12.179, 9.287, 12.722]], "Te": [[4.259, 12.984, 13.851], [7.371, 0.105, 1.5], [3.748, 1.997, 10.622], [8.051, 2.103, 11.52], [6.069, 7.714, 3.374], [3.718, 8.21, 8.258], [2.751, 6.107, 11.173], [12.629, 8.663, 1.858], [12.173, 12.783, 0.691], [10.752, 2.312, 8.847], [9.977, 6.097, 3.663], [7.371, 5.803, 7.126], [10.292, 2.582, 1.288], [8.389, 5.073, 13.284], [1.142, 7.59, 4.571], [5.561, 10.035, 7.262], [13.97, 1.236, 3.868], [6.283, 3.246, 7.401], [14.158, 9.936, 8.237], [4.895, 4.49, 10.337], [6.672, 3.723, 3.401], [8.779, 1.429, 5.502], [11.788, 12.802, 3.417], [9.192, 10.298, 2.275], [2.884, 12.145, 9.729], [13.096, 13.15, 10.775], [0.911, 0.701, 0.294], [11.869, 13.061, 6.739], [1.109, 5.097, 7.922], [5.101, 3.137, 0.139], [12.403, 2.174, 6.456], [6.82, 7.831, 10.352], [10.155, 9.576, 9.053], [5.418, 0.032, 7.516]]}}, "structure_relaxed_by_dft": {"cubic_cell_side_angstrom": 14.325, "positions_angstrom": {"Ge": [[0.3, 2.493, 7.644], [2.504, 9.657, 10.339], [10.419, 7.903, 5.805], [4.084, 12.337, 7.426], [11.285, 7.304, 9.227], [3.355, 10.452, 14.25], [0.351, 12.867, 8.487], [5.802, 4.877, 12.905], [12.707, 3.397, 10.246], [10.196, 1.514, 13.024], [8.972, 6.999, 11.78], [8.284, 7.952, 1.154], [9.862, 8.757, 13.393], [7.526, 6.008, 4.57], [11.873, 10.7, 7.246], [4.852, 2.934, 5.403], [1.641, 5.04, 5.601], [7.016, 14.093, 5.671], [8.349, 13.781, 11.238], [1.421, 6.111, 0.414], [7.014, 11.514, 1.058], [2.663, 13.451, 1.507], [1.469, 13.165, 12.348], [13.062, 7.288, 12.667], [0.829, 3.588, 3.742], [11.152, 0.006, 9.397], [0.057, 6.656, 2.409], [5.813, 13.637, 3.478]], "In": [[12.803, 3.666, 0.023], [4.838, 7.355, 12.764], [4.03, 5.694, 3.124], [14.22, 10.842, 1.113], [2.684, 2.406, 13.329], [9.611, 13.722, 3.745], [6.913, 10.26, 11.965], [2.022, 0.118, 5.056], [13.143, 9.993, 10.513], [7.371, 10.126, 4.706]], "S": [[3.485, 6.842, 0.77], [9.172, 13.094, 9.288], [12.279, 2.105, 12.248], [6.406, 12.708, 11.475], [1.664, 11.847, 2.656], [11.764, 5.876, 13.681], [2.713, 12.157, 5.698], [0.835, 7.736, 13.254], [3.904, 5.09, 5.728], [11.749, 6.637, 7.154], [0.826, 4.29, 13.472], [4.184, 9.789, 12.089], [10.036, 5.755, 10.183], [3.785, 0.465, 3.075], [2.287, 1.771, 6.91], [2.492, 3.801, 2.314], [5.53, 11.46, 3.052], [9.91, 13.62, 12.907], [14.159, 1.61, 9.613], [13.317, 4.718, 2.865], [1.205, 11.014, 13.255], [13.343, 7.251, 10.363], [11.53, 9.756, 5.234], [8.493, 8.609, 6.62], [6.486, 8.943, 14.223], [8.406, 12.299, 5.655], [9.307, 10.686, 12.418], [12.113, 9.294, 12.93]], "Te": [[4.373, 13.013, 13.956], [7.644, 14.274, 1.686], [3.311, 2.073, 10.579], [8.217, 2.097, 11.426], [5.985, 7.863, 3.55], [3.918, 8.432, 8.393], [2.773, 6.247, 10.985], [12.778, 8.607, 2.069], [12.152, 12.654, 0.765], [10.628, 2.666, 8.532], [10.002, 6.35, 3.757], [7.41, 5.927, 7.161], [10.569, 2.355, 1.149], [8.347, 5.019, 13.401], [1.599, 7.383, 4.38], [5.747, 10.36, 7.47], [14.072, 1.17, 3.749], [6.582, 3.278, 7.424], [0.058, 10.143, 7.847], [4.721, 4.408, 10.271], [6.461, 4.004, 3.276], [8.815, 1.585, 5.315], [12.229, 12.81, 3.536], [9.127, 10.267, 2.415], [2.977, 12.342, 9.788], [13.318, 12.757, 10.988], [0.831, 0.581, 0.2], [11.975, 13.316, 6.95], [0.688, 5.041, 7.989], [5.181, 2.878, 0.074], [12.363, 2.24, 6.269], [6.871, 7.811, 10.442], [10.423, 9.815, 9.353], [5.612, 0.094, 7.795]]}}, "run_times": ["melt and quench on a learned NEP in LAMMPS, and an anneal on PET-MAD-S 1.6, 6 runs (100 atoms): 784 to 1,366 s each on 4 vCPUs (AMD EPYC, Intel Xeon).", "r²SCAN+rVV10 relaxation in VASP, 6 runs (100 atoms): 529 to 1,107 s each on 16 vCPUs (AMD EPYC, Intel Xeon).", "r²SCAN response to a field in VASP, 3 runs (100 atoms): 1,917 to 3,189 s each on 16 vCPUs (AMD EPYC).", "r²SCAN+rVV10 force constants in VASP, 3 runs (100 atoms): 632 to 872 s each on 16 vCPUs (AMD EPYC).", "r²SCAN+rVV10 elastic constants in VASP, 6 runs (100 atoms): 700 to 1,390 s each on 16 vCPUs (AMD EPYC, Intel Xeon).", "HSE06 levels in VASP, 4 runs (100 atoms): 151 to 210 s each on 16 vCPUs (Intel Xeon).", "r²SCAN optical spectrum in VASP, 4 runs (100 atoms): 523 to 1,260 s each on 16 vCPUs (AMD EPYC, Intel Xeon).", "r²SCAN response to a field in VASP, with no result: 76 s on 16 vCPUs (Intel Xeon)."]}